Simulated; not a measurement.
{"formula": "CsMnAs", "space_group": "P4/nmm", "property": "Bader charges", "method": {"name": "r²SCAN+rVV10, with Bader's analysis of the density", "program": "our DFT code", "known_error": "In our tests on over 100 crystals, our DFT code's and VASP's mean charges of an element differed by 0.01 e in the median, and by about 0.3 e at most, in perchlorates, where our DFT code's match a calculation with all the electrons."}, "notes": ["A Bader charge is not an oxidation state: in a salt it's usually smaller, and in an alloy it also counts how the atoms share the space.", "Our own script averages the atoms' charges, and gives any maximum of the density on a bond between two like atoms of a non-metal or metalloid to those atoms.", "The remaining notes are on the crystal's structure and ground state.", "Without a U, the gap in r²SCAN+rVV10 of a compound with moments on an open d shell can be several times too narrow.", "r²SCAN+rVV10 can choose the wrong magnetic order, or give one to a crystal that really has none."], "structure": {"origin_choice": 2, "cell": {"a": 4.388, "c": 8.78}, "sites": [["Cs", "2c", 0.25, 0.25, 0.3536], ["Mn", "2a", 0.75, 0.25, 0], ["As", "2c", 0.25, 0.25, 0.8412]], "relaxed_in": "r²SCAN+rVV10", "starting_structure": "a calculated one from the Materials Project"}, "values": {"mean_charges_e": {"Cs": 0.67, "Mn": 0.82, "As": -1.48}, "mean_basin_volumes_Å3": {"Cs": 36.7, "Mn": 14.8, "As": 33.1}}, "ground_state": {"method": "r²SCAN+rVV10", "program": "our DFT code", "energy_above_hull_meV_per_atom": 0, "magnetic_order": "antiferromagnetic"}, "run_times": {"this_property": ["Our DFT code, r²SCAN+rVV10 single point with Bader charges (12 atoms, 144 k-points, spin-polarised): 20 s on 16 vCPUs (AMD EPYC)."]}}